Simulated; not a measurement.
{"formula": "La2ZnO4", "space_group": "C2/m", "property": "Seebeck coefficient against doping and temperature", "of": {"carriers": "holes"}, "method": {"name": "Boltzmann equation at a constant relaxation time, on r²SCAN's bands with spin–orbit coupling", "program": "The DFT code and BoltzTraP2 26.3.1", "known_error": "In our only tests with gaps over 1 eV in r²SCAN, on three oxides and TiCoSb, whose gaps reach 2.2 eV, it fell short of all 14 measured coefficients, typically by a third. Our checks add no k-points between the lines that a note describes, so a value can occasionally be off by several times what they show, above all where many bands cross near an edge, as in a supercell."}, "notes": ["Each mass is that of one parabolic band with as many holes and the same conductivity or Seebeck coefficient.", "The values without an axis are for grains of all orientations side by side. In so low a symmetry the axes are the conductivity's principal ones, which are found anew at each doping and temperature.", "While one sign of carrier conducts, the coefficient depends on how the relaxation time changes with energy, and not on its length. The second set of values has scattering in proportion to the density of states, which in doped crystals missed measurements by more, nearly always falling short, and sometimes had the wrong sign.", "Doping only moves the Fermi level in the static crystal's bands, which is crude at 10²¹ per cm³. Phonon drag and polarons are left out, and whether the crystal can be so doped or so heated isn't calculated.", "The remaining notes are on the crystal's structure and ground state.", "The gap in r²SCAN is typically 20 to 30% too narrow, by our tests."], "caution": "Some of these results are doubtful; see the notes after them.", "values": {"net_doping_per_cm3": [1e+18, 1e+19, 1e+20, 1e+21], "seebeck_coefficient_microvolt_per_K": {"300 K": [718, 520, 324, 144], "600 K": [805, 606, 409, 215], "900 K": [851, 653, 455, 259]}, "seebeck_coefficient_with_scattering_by_density_of_states_microvolt_per_K": {"300 K": [646, 448, 252, 76], "600 K": [748, 550, 352, 162], "900 K": [809, 610, 412, 219]}, "seebeck_coefficient_by_axis_microvolt_per_K": {"best conducting": {"300 K": [716, 518, 322, 143], "600 K": [798, 600, 402, 207], "900 K": [842, 644, 445, 249]}, "second": {"300 K": [712, 514, 318, 136], "600 K": [802, 604, 406, 213], "900 K": [855, 656, 458, 263]}, "third": {"300 K": [727, 529, 333, 156], "600 K": [820, 621, 423, 230], "900 K": [862, 664, 465, 268]}}, "conductivity_over_relaxation_time_1e18_per_ohm_m_s": {"300 K": [0.0083, 0.082, 0.81, 6.6], "600 K": [0.0046, 0.046, 0.46, 4.1], "900 K": [0.0032, 0.032, 0.32, 3.0]}, "conductivity_over_relaxation_time_by_axis_1e18_per_ohm_m_s": {"best conducting": {"300 K": [0.011, 0.11, 1.1, 8.8], "600 K": [0.006, 0.06, 0.59, 5.3], "900 K": [0.0041, 0.04, 0.4, 3.7]}, "second": {"300 K": [0.0078, 0.077, 0.75, 6.0], "600 K": [0.0041, 0.041, 0.41, 3.6], "900 K": [0.0029, 0.029, 0.29, 2.7]}, "third": {"300 K": [0.006, 0.059, 0.58, 4.9], "600 K": [0.0037, 0.037, 0.36, 3.4], "900 K": [0.0027, 0.027, 0.27, 2.6]}}, "fermi_level_below_the_valence_band_top_eV": {"300 K": [-0.15, -0.1, -0.03, 0.04], "600 K": [-0.38, -0.26, -0.14, -0.02], "900 K": [-0.63, -0.45, -0.27, -0.08]}, "conductivity_mass_in_electron_masses": {"300 K": [3.4, 3.4, 3.5, 4.3], "600 K": [6.1, 6.1, 6.2, 6.9], "900 K": [8.7, 8.7, 8.8, 9.3]}, "seebeck_mass_in_electron_masses": {"300 K": [5.7, 5.7, 5.7, 5.7], "600 K": [5.6, 5.6, 5.6, 5.5], "900 K": [5.3, 5.3, 5.3, 5.2]}, "highest_power_factor_over_relaxation_time_1e10_W_per_m_K2_s": {"300 K": 14, "600 K": 19, "900 K": 20}, "doping_at_that_power_factor_per_cm3": {"300 K": 7e+20, "600 K": 1e+21, "900 K": 1e+21}, "seebeck_coefficient_at_that_power_factor_microvolt_per_K": {"300 K": 171, "600 K": 215, "900 K": 259}, "gap_of_these_bands_eV": 3.57}, "structure": {"cell": {"a": 13.957, "b": 3.816, "c": 10.078, "beta": 118.47}, "sites": [["La", "4i", 0.1161, 0, 0.4512], ["La", "4i", 0.3482, 0, 0.1868], ["Zn", "4i", 0.341, 0, 0.7846], ["O", "4i", 0.0756, 0, 0.6561], ["O", "4i", 0.2588, 0, 0.3637], ["O", "4i", 0.2907, 0, 0.9221], ["O", "4i", 0.4447, 0, 0.7211]], "relaxed_in": "r²SCAN", "starting_structure": "a guess, made by putting other elements into another crystal's structure, and relaxing or resizing it with learned potentials"}, "ground_state": {"method": "r²SCAN", "program": "dft", "energy_above_hull_meV_per_atom": 47, "magnetic_order": "none"}, "notes_on_the_results": {"notes": ["The bands have a gap of 3.57 eV, against a gap of 3.57 eV without spin–orbit coupling. r²SCAN puts empty f bands too low and filled ones too high, so these results would be unreliable if the narrow f bands of La lay near a band edge, which this calculation doesn't tell.", "Within 0.3 eV of their top, the valence bands have maxima at the zone-boundary point k = (0, 0, 0.5) (one valley), at a point near k = (0.99, 0.44, −0.5) (2 valleys), at the zone-boundary point k = (1, 0, 0) (one valley, 0.11 eV lower), at a point near k = (0.94, 0.31, −0.45) (2 valleys, 0.11 eV lower) and further off at other points. Here k is in the reciprocal axes of the conventional cell. Valleys with a barrier of under 15 meV between them count as one. Where two bands cross, the interpolation can make the crossing look like a valley.", "The sums count the calculated bands' states within 1.2 eV of the band edges, with BoltzTraP2's limit on the Fermi function's argument (fd._FD_XMAX) set to 60. For the second set, our script finds the mean squared velocity at each energy in bins of 0.005 meV, on up to eight randomly shifted k-meshes.", "BoltzTraP2 interpolated the bands from 1,880 k-points that symmetry leaves distinct, and misses further points near the edges by about 1 meV. The crystal's lattice planes lie up to 8.9 Å apart, so each k-point near a band edge was put on a line of 16 across the zone, at right angles to those planes. As a check, the sums were repeated with lines of half as many, and with a Fourier series that is smoother from one line to the next, each time with other random shifts. That changes the given tables of Seebeck coefficients and conductivities by 2% or less, with a coefficient's size taken as at least 86 μV/K and at most 500.", "The highest power factor is sought among the dopings of 10¹⁷ to 10²¹ per cm³ that give the coefficient the carriers' own sign, and leave the Fermi level within 0.5 eV of the gap. At 600 and 900 K it is still rising at one of those limits.", "The remaining notes are on the crystal's structure and ground state.", "Another structure of this formula, one from the Materials Project in space group Pnma, lies 10 meV per atom below the crystal."]}, "run_times": {"this_property": ["r²SCAN+SOC single point with band energies, 3 runs (14 atoms, 48 k-points): from 16 s (bands at 58 k-points) to 48 s (bands at 133 k-points) on 16 vCPUs, summing to 83 s.", "r²SCAN+SOC single point with band energies, 7 runs (14 atoms, 48 k-points, bands at 246 k-points): 85 s to 4.7 min each on 16 vCPUs (Intel Xeon), summing to 20 min.", "BoltzTraP2, band interpolation and Boltzmann transport, 3 runs (14 atoms, 15 bands): from 22 s to 29 s (both of those: 1,880 irreducible k-points) on 4 vCPUs (AMD EPYC), summing to 75 s.", "BoltzTraP2, band interpolation and search for valleys (14 atoms, 15 bands, 164 irreducible k-points): 5 s on 4 vCPUs (AMD EPYC).", "Together these used 5.7 vCPU-hours."]}}